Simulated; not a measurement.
{"formula": "MgTa4Rh5", "space_group": "P4/mmm", "property": "electric field gradients and quadrupole couplings", "method": {"name": "r²SCAN", "program": "dft", "known_error": "In our tests on 74 crystals, 83 quadrupole couplings of various elements lay typically 10% from the measured ones, and within 25% four times in five, though small ones can be far off."}, "notes": ["The gradients are for atoms at rest. Vzz is the tensor's principal value of largest size. A coupling is the size of eQVzz/h, for the isotope's tabulated quadrupole moment Q (Stone, IAEA, INDC(NDS)-0833, 2021). A site's number counts its element's sites in the structure's order.", "Spin–orbit coupling is left out, which can move the gradients at and beside Ta. In our tests it moved some heavy elements' by next to nothing, and Bi's in Bi₂Se₃ by over half."], "structure": {"cell": {"a": 2.91, "c": 18.323}, "sites": [["Mg", "1a", 0, 0, 0], ["Ta", "2g", 0, 0, 0.1918], ["Ta", "2g", 0, 0, 0.3976], ["Rh", "1d", 0.5, 0.5, 0.5], ["Rh", "2h", 0.5, 0.5, 0.0975], ["Rh", "2h", 0.5, 0.5, 0.2947]], "relaxed_in": "r²SCAN", "starting_structure": "a calculated one from the Alexandria database"}, "values": {"sites": {"Mg": {"Vzz_1e21_V_per_m2": 0.03}, "Ta1": {"Vzz_1e21_V_per_m2": 0.59, "asymmetry": 0.0, "isotope": "181Ta", "quadrupole_coupling_size_MHz": 44.9, "highest_NQR_line_MHz": 9.63}, "Ta2": {"Vzz_1e21_V_per_m2": 2.73, "asymmetry": 0.0, "isotope": "181Ta", "quadrupole_coupling_size_MHz": 210, "highest_NQR_line_MHz": 44.9}, "Rh1": {"Vzz_1e21_V_per_m2": -0.94, "asymmetry": 0.0}, "Rh2": {"Vzz_1e21_V_per_m2": 5.62, "asymmetry": 0.0}, "Rh3": {"Vzz_1e21_V_per_m2": 0.16, "asymmetry": 0.0}}}, "ground_state": {"method": "r²SCAN", "program": "dft", "energy_above_hull_meV_per_atom": 52, "magnetic_order": "none"}, "notes_on_the_results": {"notes": ["At Ta1, Ta2, Rh1, Rh2 and Rh3, a coarser mesh of k-points may change the gradient by up to a quarter, or by 0.04 × 10²¹ V/m² where it is small.", "At Mg the asymmetry comes out as 0.00, with Vzz along c, and 25Mg's coupling and highest NQR line as 0.15 and 0.045 MHz. Only Vzz is given as a value, and it shows only that the gradient is near zero, since in a metal so small a one may be mostly the k-mesh's noise."]}, "run_times": {"this_property": ["r²SCAN single point with electric field gradients, 2 runs (10 atoms): 11 s (2,400 k-points) and 14 s (1,296 k-points) on 16 vCPUs (AMD EPYC)."]}}